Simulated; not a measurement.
{"kind": "the pinning of a ferroelectric domain wall by a point defect", "material": "Hf₀.₅Zr₀.₅O₂ (ordered, in planes that alternate along c)", "phase": "the polar orthorhombic phase (Pca2₁), with its long axis a, its polar and spacer layers of oxygen stacked along b, and its polar axis c. Its non-polar parent is taken as the cubic fluorite", "condition": "on its own relaxed lattice", "wall": "180° wall on (010), with the tetragonal pattern reversed and the polar layers in register, which is locally Pbca", "domains": "B is A under the operation (a,b,−c) about a cation's site of the cubic fluorite. The tetragonal pattern is the oxygen columns' alternating shift along a.", "route": "As the wall moves, the threefold oxygens pass through the cations' plane, into the next tetrahedron along c. A layer that is half switched shears towards the monoclinic phase, and isn't counted as a form of this wall.", "defect": "Er in place of Hf, with a charge of −1", "site": "at (0, 0, 0) of the non-polar parent's cell", "method": "Plane-wave PAW DFT at 0 K, with no applied field and no zero-point energy, in our DFT code, whose builds are named with the runs below. The main method is r²SCAN+rVV10, on whose forces the structures were relaxed. The periodic cell has 168 sites and two walls, and is 35 Å long. Its vectors are held at the clean cell's, midway through a step. The defect repeats every 7.3 Å along the wall, one to 53 Å², and every energy is for that area. A uniform background balances its charge, with no correction. Its images make a charged sheet, whose field can attract a wall that is more polarisable than a domain. One wall was put at 4 places, 5.0 Å apart. At each, the defect began on its own site, wherever the switching had carried that, and its diffusion wasn't searched. Deep in a domain the defect lies 11.3 Å or more from either wall. Each time DFT relaxed it, the learned potential PET-MAD then relaxed 11 shaken copies, and DFT tried the lowest other forms that it found, and those from the wall's other places, if any. PET-MAD also relaxed up to 10 starts each time with one nearby oxygen moved by about 1 Å. DFT tried up to three low forms from those, and any like forms from the other places, short of a hop, which lowered none of the structures. A wall's stated distance leaves out any slide or lean of under a fifth of a step. At its lowest place, the host's moves and any empty site count from a clean cell whose wall lies only about there, which can shift them by 0.1 Å or more. A climbing elastic band joins each place to the next. It began on the clean wall's path, and on another too where PET-MAD found a lower one from other orders of the moving rows. The values in r²SCAN, PBEsol, LDA and HSE06 are single points on the main method's structures, stretched to each one's own lattice, which tend to agree better than separate relaxations would. Our DFT code's energies are on a shifted 2×2×1 k-mesh, at a cutoff of 540 eV (510 in HSE06). Its search for lower electronic states was on for each of those points, which were closed shells, without spin. Er's 4f shell is held in the core, as in a 3+ ion.", "numerical_checks": "For 55 cases in AlN, GaN and ZnO, a cell of 1.5 or 2 times the area, with longer columns, changed 54 bindings by 0.012 eV on average (7% of their mean size, and 0.15 eV at most, though some under 0.04 eV rose by half or more), and one by 0.22 eV, or 46% (GaN's N vacancy with a charge of +3, which took another form in the wider cell). But the barrier through the defect, less the clean wall's, fell in 46 of the 47 that have one, on average by about 100% of its mean size, and in nine enough to change its sign. For three defects in PbTiO₃, at 2.25 times the area, those two changes were 27% and 87%. For six at HfO₂'s Pbca wall, at twice the area, they were 7% and 104%, and for a charged vacancy the second changed sign. At another of HfO₂'s (010) walls three bindings fell by 8 to 38%, most for a charged vacancy that had held the wall partway through a step. So barriers, and such bindings, hold only for the cell that is named. Other walls of fluorites, and the niobates, hadn't been compared so. In 16 cases VASP's bindings on the same structures differed by 4% on average. Three times as many shaken copies changed none of 15 defects in AlN, HfO₂ and PbTiO₃ by over 1 meV, but shakes can miss a lower form altogether. Only fluorites can have had such starts, and the method says if they did. ", "series": ["The 180° wall on (010), with the tetragonal pattern reversed and the polar layers in register, which is locally Pbca, moving so that the threefold oxygens pass through the cations' plane, into the next tetrahedron along c, in Hf₀.₅Zr₀.₅O₂ (ordered, in planes that alternate along c), on its own relaxed lattice, with a defect at (0, 0, 0) of the non-polar parent's cell, in a supercell of 168 sites, changing the defect", "The 180° wall on (010), with the tetragonal pattern reversed and the polar layers in register, which is locally Pbca, moving so that the threefold oxygens pass through the cations' plane, into the next tetrahedron along c, with Er in place of a cation, with a charge of −1, at (0, 0, 0) of the non-polar parent's cell, in a supercell of 168 sites, changing the crystal"], "lab_check": "No measured wall energy, barrier or binding energy was found for HfO₂ or ZrO₂, so these values are unchecked. Of the first twelve 180° walls calculated in Hf₀.₅Zr₀.₅O₂, the main method's lowest is the one that is locally Pbca, which is the one that has been imaged (PMC8814215). That is a weak test, since earlier calculations agree. A preprint's line scans find more La at two of HfO₂'s walls than in the domains (arXiv:2603.15041), and our mark, set beforehand, was that La paired with a vacancy binds by over 0.05 eV at more than half of the walls. It does so at four of the six that were calculated, one of them by only 0.07 eV, and the other two give no binding, since the vacancy hops. That too is weak, as it tests only a sign, and our rule for telling a hop was settled after those runs.", "frame": "The wall lies in the xy plane, with the domain A above it and B below, and a step moves it upwards, so that B grows. From the non-polar parent, A's cations are shifted against its anions towards +x, and B's towards −x, and at a 90° wall both towards +z as well. A row is a line of atoms along x.", "meanings": "The binding energy is how far the lowest of the wall's places lies below the defect deep in the domain that it prefers. It's about zero or negative for a defect that repels the wall. The highest climb is the largest rise from any place to a later one as the wall passes, where steps beyond those calculated are taken to have the clean barrier.", "binding_energy_eV": {"r²SCAN+rVV10": 0.042, "r²SCAN": 0.044, "PBEsol": 0.039, "LDA": 0.035, "HSE06": 0.046}, "energy_deep_in_B_less_that_deep_in_A_eV": {"r²SCAN+rVV10": 0.0, "r²SCAN": -0.001, "PBEsol": 0.0, "LDA": 0.001, "HSE06": -0.001}, "clean_wall's_barrier_eV": {"r²SCAN+rVV10": 0.743, "r²SCAN": 0.774, "PBEsol": 0.729, "LDA": 0.766, "HSE06": 0.849}, "barrier_of_the_step_through_the_defect_upwards_and_downwards_eV": {"r²SCAN+rVV10": [0.861, 0.822], "r²SCAN": [0.907, 0.876], "PBEsol": [0.846, 0.81], "LDA": [0.863, 0.822], "HSE06": [0.988, 0.962]}, "highest_climb_to_pass_the_defect_upwards_and_downwards_eV": {"r²SCAN+rVV10": [0.861, 0.822], "r²SCAN": [0.907, 0.876], "PBEsol": [0.846, 0.81], "LDA": [0.863, 0.827], "HSE06": [0.988, 0.962]}, "agreement": "The methods agree on the sign of the defect's binding energy to the wall, and span 24% of the largest value. The methods agree on the sign of the barrier of the step through the defect, as the mean of its two directions, less the clean wall's, and span 40% of the largest value. The methods agree on the sign of the highest climb to pass the defect, in the harder direction, less the clean wall's barrier, and span 30% of the largest value.", "as_the_wall_passes": {"states": ["defect deep in A", "wall 8.8 Å below the defect", "top of band 1", "wall 3.8 Å below the defect", "top of band 2", "wall 1.2 Å above the defect", "top of band 3", "wall 6.3 Å above the defect", "defect deep in B"], "energies_eV": {"r²SCAN+rVV10": [0.0, -0.005, 0.699, -0.042, 0.819, -0.003, 0.795, -0.001, 0.0], "r²SCAN": [0.0, -0.005, 0.73, -0.045, 0.862, -0.014, 0.82, -0.002, -0.001], "PBEsol": [0.0, -0.004, 0.691, -0.04, 0.806, -0.004, 0.782, -0.001, 0.0], "LDA": [0.0, -0.003, 0.73, -0.035, 0.828, 0.006, 0.826, 0.0, 0.001], "HSE06": [0.0, -0.005, 0.804, -0.048, 0.94, -0.022, 0.893, -0.002, -0.001]}}, "in_r²SCAN+rVV10": {"clean_wall_energy_mJ_per_m2": -31, "single_domain": {"lattice_Å": {"a": 5.251, "b": 5.039, "c": 5.063}, "change_of_polarisation_as_the_wall_passes_by_Berry_phases_µC_per_cm2": 134.4}, "deep_in_A": {"Er in place of Hf": {"distances_to_the_nearest_counter_ions_Å": [2.15, 2.22, 2.25, 2.28, 2.28, 2.31, 2.33, 3.22], "Bader_charge": 2.21}, "furthest_move_of_a_host_atom": "O, by 0.17 Å"}, "deep_in_B": {"Er in place of Hf": {"distances_to_the_nearest_counter_ions_Å": [2.16, 2.22, 2.25, 2.28, 2.28, 2.31, 2.33, 3.22], "Bader_charge": 2.21}, "furthest_move_of_a_host_atom": "O, by 0.16 Å"}, "at_the_lowest_of_the_wall's_places": {"Er in place of Hf": {"distances_to_the_nearest_counter_ions_Å": [2.16, 2.22, 2.24, 2.29, 2.29, 2.31, 2.33, 3.27], "Bader_charge": 2.21}, "furthest_move_of_a_host_atom": "O, by 0.17 Å"}}, "from_the_last_filled_level_to_the_first_empty_one_on_the_k-mesh_deep_in_A_deep_in_B_and_at_the_lowest_place_eV": {"about": "The charged sheet bends the bands across this cell, which can narrow these by 1 eV or more, and in a squat cell its images can widen them. So they're neither the crystal's gap nor a lone defect's level.", "r²SCAN+rVV10": [4.19, 4.18, 4.24], "HSE06": [5.25, 5.25, 5.3], "with_the_walls_and_no_defect": {"r²SCAN+rVV10": 4.6, "HSE06": 5.72}}, "structure_in_r²SCAN+rVV10": {"about": "The atoms within 3.9 Å of the defect at the lowest of the wall's places, in Å from it.", "atoms": ["Er 0.000 0.000 0.000", "O 0.714 -0.840 -1.859", "O -1.307 -1.452 1.055", "O 0.716 1.878 -0.995", "O 1.300 1.167 1.478", "O -2.019 0.531 -0.941", "O 1.293 -1.588 1.068", "O -1.305 1.277 1.449", "O -1.831 -2.086 -1.724", "O 3.178 0.504 -0.931", "Zr 2.535 2.311 0.031", "Zr -2.541 2.309 0.028", "Zr 2.529 -0.311 2.355", "Zr -2.534 -0.312 2.353", "Hf -0.010 -2.615 2.359", "Hf 0.004 2.651 2.342", "O 0.669 -0.853 3.380", "O 0.594 -3.410 -0.933", "Zr -2.523 -0.319 -2.674", "Zr 2.561 -0.336 -2.679", "Hf 0.025 -2.578 -2.697", "Hf 0.026 2.664 -2.682", "Zr 2.522 -2.942 0.028", "Zr -2.528 -2.940 0.031"]}, "run_times": ["r²SCAN+rVV10 relaxation of the unit cell in our DFT code, with starts or steps proposed by the learned potential PET-MAD, and its Berry phases (12 atoms): 55 s on 8 vCPUs (AMD EPYC).", "r²SCAN+rVV10 relaxations and elastic bands of a clean wall in our DFT code, with starts or steps proposed by the learned potential PET-MAD (84 atoms): 2,424 s on 8 vCPUs (AMD EPYC).", "r²SCAN+rVV10 single points in our DFT code, with a search for lower electronic states (84 atoms): 437 s on 8 vCPUs (AMD EPYC).", "r²SCAN+rVV10 relaxations and elastic bands of the clean wall in the defect's cell, in our DFT code, with starts or steps proposed by the learned potential PET-MAD (168 atoms): 2,375 s on 16 vCPUs (AMD EPYC).", "r²SCAN+rVV10 relaxations of the defect with the wall at one place, in our DFT code, with starts or steps proposed by the learned potential PET-MAD, 6 runs (168 atoms): 190 to 333 s each on 16 vCPUs (AMD EPYC, Intel Xeon).", "r²SCAN+rVV10 relaxations in our DFT code, where the defect's forms at the wall's places differed, from each other's: 7 s on 16 vCPUs (Intel Xeon).", "a search by the learned potential PET-MAD for forms of the defect with one anion moved far, and r²SCAN+rVV10 relaxations in our DFT code of any low ones, 6 runs: 82 to 189 s each on 16 vCPUs (AMD EPYC, Intel Xeon).", "r²SCAN+rVV10 elastic bands of one step of the wall, in our DFT code, with starts or steps proposed by the learned potential PET-MAD, 3 runs (168 atoms): 1,007 to 1,173 s each on 16 vCPUs (AMD EPYC, Intel Xeon).", "r²SCAN+rVV10 single points in our DFT code, with a search for lower electronic states, 2 runs (168 atoms): 890 to 1,101 s each on 16 vCPUs (AMD EPYC).", "r²SCAN relaxation of the unit cell in our DFT code, with starts or steps proposed by the learned potential PET-MAD, and its Berry phases (12 atoms): 61 s on 8 vCPUs (AMD EPYC).", "r²SCAN single points in our DFT code, with a search for lower electronic states, 2 runs (168 atoms): 510 to 1,205 s each on 16 vCPUs (AMD EPYC, Intel Xeon).", "PBEsol relaxation of the unit cell in our DFT code, with starts or steps proposed by the learned potential PET-MAD, and its Berry phases (12 atoms): 62 s on 8 vCPUs (AMD EPYC).", "PBEsol single points in our DFT code, with a search for lower electronic states, 2 runs (168 atoms): 117 to 678 s each on 16 vCPUs (AMD EPYC).", "LDA relaxation of the unit cell in our DFT code, with starts or steps proposed by the learned potential PET-MAD, and its Berry phases (12 atoms): 55 s on 8 vCPUs (AMD EPYC).", "LDA single points in our DFT code, with a search for lower electronic states, 2 runs (168 atoms): 130 to 1,827 s each on 16 vCPUs (AMD EPYC, Intel Xeon).", "HSE06 relaxation of the unit cell in our DFT code, with starts or steps proposed by the learned potential PET-MAD (12 atoms): 60 s on 8 vCPUs (AMD EPYC).", "HSE06 single points in our DFT code, with a search for lower electronic states (168 atoms): 93 s on one H200.", "HSE06 single points in our DFT code, with a search for lower electronic states (168 atoms): 10,929 s on 16 vCPUs (Intel Xeon)."]}